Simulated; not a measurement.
{"formula": "Ba4SrGaAl5", "space_group": "P-6m2", "property": "electric field gradients and quadrupole couplings", "method": {"name": "r²SCAN", "program": "dft", "known_error": "These runs use the DFT code's usual PAW data, as the ground state did."}, "notes": ["The gradients are for atoms at rest. Vzz is the tensor's principal value of largest size. A coupling is the size of eQVzz/h, for the isotope's tabulated quadrupole moment Q (Stone, IAEA, INDC(NDS)-0833, 2021). A site's number counts its element's sites in the structure's order.", "The gradients are those of the magnetic state, whose order, uneven filling of the orbitals or slight distortion can give a site a gradient or an asymmetry that the structure's symmetry forbids. Where it makes a site's atoms differ, the largest is given. An NQR line leaves out the hyperfine field of that order, which would split it."], "caution": "Some of these results are doubtful; see the notes after them.", "values": {"sites": {"Ba1": {"Vzz_1e21_V_per_m2": 1.05, "asymmetry": 0.02, "isotope": "137Ba", "quadrupole_coupling_size_MHz": 5.97, "highest_NQR_line_MHz": 2.98}, "Ba2": {"Vzz_1e21_V_per_m2": -5.31, "asymmetry": 0.03, "isotope": "137Ba", "quadrupole_coupling_size_MHz": 30.3, "highest_NQR_line_MHz": 15.2}, "Sr": {"Vzz_1e21_V_per_m2": -2.47, "asymmetry": 0.02, "isotope": "87Sr", "quadrupole_coupling_size_MHz": 18.2, "highest_NQR_line_MHz": 3.03}, "Ga": {"Vzz_1e21_V_per_m2": 6.11, "asymmetry": 0.01, "isotope": "69Ga", "quadrupole_coupling_size_MHz": 25.2, "highest_NQR_line_MHz": 12.6}, "Al1": {"Vzz_1e21_V_per_m2": -0.27, "asymmetry": 0.07, "Vzz_axis": "along c", "isotope": "27Al", "quadrupole_coupling_size_MHz": 0.946, "highest_NQR_line_MHz": 0.283}, "Al2": {"Vzz_1e21_V_per_m2": -1.2, "asymmetry": 0.21, "Vzz_axis": "along c", "isotope": "27Al", "quadrupole_coupling_size_MHz": 4.25, "highest_NQR_line_MHz": 1.26}}}, "structure": {"cell": {"a": 6.036, "c": 10.93}, "sites": [["Ba", "2g", 0, 0, 0.3199], ["Ba", "2h", "1/3", "2/3", 0.1978], ["Sr", "1e", "2/3", "1/3", 0], ["Ga", "1a", 0, 0, 0], ["Al", "2i", "2/3", "1/3", 0.3201], ["Al", "3k", 0.4888, 0.5112, 0.5]], "relaxed_in": "r²SCAN", "starting_structure": "a calculated one from the Open Quantum Materials Database"}, "ground_state": {"method": "r²SCAN", "program": "dft", "energy_above_hull_meV_per_atom": 20, "magnetic_order": "antiferromagnetic"}, "notes_on_the_results": {"notes": ["At Al1, a coarser mesh of k-points changes the gradient by 7%.", "At Ba1, Ba2, Sr and Ga, a coarser mesh of k-points may change the gradient by up to a quarter, or by 0.04 × 10²¹ V/m² where it is small.", "The remaining notes are on the crystal's structure and ground state.", "Only some starts reach its moments, and DFT often gives such a metal moments that the real one lacks, so this one's may not be real."]}, "run_times": {"this_property": ["r²SCAN single point with electric field gradients, 3 runs (22 atoms, 288 k-points, spin-polarised): 78 s to 3.6 min each on 16 vCPUs (Intel Xeon), summing to 7.4 min.", "r²SCAN search for the lowest filling of the orbitals with electric field gradients (22 atoms, 288 k-points, spin-polarised): 2.0 min on 16 vCPUs (Intel Xeon).", "r²SCAN single point with electric field gradients on a coarser k-mesh as a check, 3 runs (22 atoms, 135 k-points, spin-polarised): 2.0 to 3.5 min each on 4 vCPUs (Intel Xeon), summing to 8.3 min.", "r²SCAN search for the lowest filling of the orbitals with electric field gradients on a coarser k-mesh as a check (22 atoms, 135 k-points, spin-polarised): 6.5 min on 4 vCPUs (Intel Xeon).", "Together these used 3.5 vCPU-hours."]}}